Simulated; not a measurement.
{"formula": "Na2HgPb", "space_group": "Cmcm", "property": "electric field gradients and quadrupole couplings", "method": {"name": "r²SCAN", "program": "dft", "known_error": "These runs use's own PAW data, which differ from the ground state's."}, "notes": ["The gradients are for atoms at rest. Vzz is the tensor's principal value of largest size. A coupling is the size of eQVzz/h, for the isotope's tabulated quadrupole moment Q (Stone, IAEA, INDC(NDS)-0833, 2021).", "Spin–orbit coupling is left out, which can move the gradients at and beside Hg and Pb. In our tests it moved some heavy elements' by next to nothing, and Bi's in Bi₂Se₃ by over half.", "We haven't compared a gradient at Hg and Pb with measurement, so the known error doesn't cover it.", "The remaining notes are on the crystal's structure and ground state.", "A real form can lie above another if it is made at high pressure or temperature. DFT can also misrank two forms, as r²SCAN puts rutile above anatase, and hcp Co above bcc."], "caution": "Some of these results are doubtful; see the notes after them.", "structure": {"cell": {"a": 9.658, "b": 7.893, "c": 6.041}, "sites": [["Na", "8g", 0.1836, 0.3355, 0.25], ["Hg", "4a", 0, 0, 0], ["Pb", "4c", 0, 0.6816, 0.25]], "relaxed_in": "r²SCAN", "starting_structure": "a calculated one from the Materials Project"}, "values": {"sites": {"Na": {"Vzz_1e21_V_per_m2": -0.58, "asymmetry": 0.64, "isotope": "23Na", "quadrupole_coupling_size_MHz": 1.46, "highest_NQR_line_MHz": 0.78}, "Hg": {"Vzz_1e21_V_per_m2": -41.9, "asymmetry": 0.28, "Vzz_axis": "towards a neighbouring Pb", "isotope": "201Hg", "quadrupole_coupling_size_MHz": 392, "highest_NQR_line_MHz": 198}, "Pb": {"Vzz_1e21_V_per_m2": -32.0, "asymmetry": 0.39}}}, "ground_state": {"method": "r²SCAN", "program": "dft", "energy_above_hull_meV_per_atom": 24, "magnetic_order": "none"}, "notes_on_the_results": {"notes": ["At Na and Pb, a coarser mesh of k-points may change the gradient by up to a quarter, or by 0.04 × 10²¹ V/m² where it is small.", "The remaining notes are on the crystal's structure and ground state.", "Another structure of this formula, one built by analogy with a form of Na₂CdPb, in space group F-43m, lies 7 meV per atom below the crystal."]}, "run_times": {"this_property": ["r²SCAN single point with electric field gradients (8 atoms, 1,694 k-points): 3.2 min on 4 vCPUs (Intel Xeon).", "r²SCAN single point with electric field gradients on a coarser k-mesh as a check (8 atoms, 800 k-points): 73 s on 4 vCPUs (Intel Xeon).", "Together these used 18 vCPU-minutes."]}}